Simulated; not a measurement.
{"material": "amorphous Si₈₁N₁₉ at 2.289 g/cm³", "family": "covalent amorphous films", "design": {"base": "Si", "second": "N", "second_percent": 19, "third": null, "third_percent": 0, "fourth": null, "fourth_percent": 0, "packing": 92}, "nominal_atomic_percent": {"N": 19.0, "Si": 81.0}, "method": "One cell of this glass, which learned potentials quenched from the melt and DFT then relaxed. One cell's values scatter about the glass's. Springs hindered gas molecules from forming while it was hot, and where there is Si they also hinder any O from bonding to C or H. The density is an input. So fast a quench leaves far more dangling bonds than a real film has, and the composition may really crystallise or unmix. VASP then calculated the cells in r²SCAN+rVV10 at one k-point, without spin. A cell counts as relaxed if no force is over 0.15 eV/Å. A learned potential proposes how the ions follow a strain or a field, and directions in which it slides are pinned. That can leave one cell's modulus a fifth too high. The moduli are Voigt's averages, an upper bound. Neighbours are counted within 0.4 Å of the sum of their covalent radii but not across four-membered rings, and their means are over the atoms other than hydrogen. The mean bond length averages each kind of bond's median, and leaves out bonds to hydrogen. The formation energy is from the elements' crystals and molecules, whose runs had their own cutoff and k-meshes, with no correction. The electrons' responses are plain r²SCAN's. The spectrum is of independent electrons on a finer mesh, with the empty bands raised by HSE06's shift. The index is at 633 nm, from ε∞ in a finite field, with that spectrum's dispersion. A defect's absorption can pull a cell's index below √ε∞.", "check_against_measurements": {"summary": "Against measurements on deposited films, at their measured densities, this method's mean error, and its root-mean-square error in a change, were: Young's modulus 15% high and 31% (9 cases, and 4 with no value); index 31% high and 76% (10 cases, and 7 with no value); dielectric constant κ 4% low and 23% (13 cases, and 1 with no value). Over amorphous materials of all sorts, they were 1% high and 2% for 50 bond lengths, and 1% high and 13% for 53 coordination numbers. The index did no better than predicting no change. No formation energy or thermal conductivity was compared.", "properties": {"Young's modulus": {"bar": "missed, with an error in a change of 31%, against a bar of 22% and 143% for predicting no change", "least_change_taken_as_resolved": "37%"}, "dielectric constant κ": {"bar": "missed, with an error in a change of 23%, against a bar of 15% and 40% for predicting no change", "least_change_taken_as_resolved": "27%"}, "mean bond length": {"bar": "missed, with an error in a change of 2.7% among films, against a bar of 2% and 22% for predicting no change", "least_change_taken_as_resolved": "4%"}, "mean coordination number": {"bar": "missed, with an error in a change of 13% (15% among films), against a bar of 10% and 69% for predicting no change", "least_change_taken_as_resolved": "17%"}}, "failed": {"refractive index": "an error in a change of 76%, against a bar of 3.5% and 18% for predicting no change"}}, "atoms_in_the_cell": {"N": 20, "Si": 83}, "density_g_per_cm3": 2.289, "youngs_modulus_gpa": 121.59, "mean_coordination": 3.728, "mean_bond_length_angstrom": 2.201, "formation_energy_ev_per_atom": -0.085, "pressure_gpa": -4.057, "bulk_modulus_gpa": 68.277, "shear_modulus_gpa": 50.528, "failures": [], "structure_from_the_learned_potential": {"cubic_cell_side_angstrom": 12.373, "positions_angstrom": {"N": [[11.647, 8.987, 5.935], [9.471, 9.494, 3.994], [7.685, 9.341, 1.814], [1.482, 10.729, 6.123], [12.009, 10.62, 3.861], [9.583, 12.258, 3.215], [5.423, 8.611, 6.193], [8.717, 1.201, 11.12], [6.445, 10.934, 7.527], [0.865, 11.28, 1.436], [7.228, 7.708, 4.12], [4.279, 11.135, 5.799], [12.103, 2.953, 11.336], [10.49, 10.308, 1.501], [11.138, 0.263, 0.016], [9.803, 3.45, 9.659], [2.531, 10.766, 3.579], [6.668, 10.486, 4.425], [9.019, 10.759, 11.619], [6.646, 5.71, 8.692]], "Si": [[1.723, 5.339, 7.183], [11.492, 6.201, 10.747], [0.411, 1.338, 3.544], [0.185, 4.983, 8.955], [6.886, 2.591, 5.508], [10.181, 8.386, 5.169], [5.816, 0.116, 8.203], [9.869, 12.289, 11.207], [5.267, 4.635, 9.154], [3.178, 11.462, 11.072], [7.33, 6.534, 10.122], [6.419, 3.421, 10.814], [1.877, 11.512, 7.666], [7.762, 9.299, 3.606], [6.008, 11.769, 3.315], [0.762, 0.882, 8.698], [8.806, 10.477, 0.964], [7.574, 1.631, 7.741], [10.389, 1.163, 4.092], [11.719, 9.911, 9.112], [10.425, 10.686, 3.185], [1.136, 2.728, 5.255], [2.333, 6.953, 1.163], [10.672, 3.97, 11.14], [8.373, 2.454, 9.899], [1.859, 10.172, 9.641], [11.761, 1.911, 0.335], [2.345, 12.097, 0.831], [8.071, 10.456, 8.08], [12.063, 2.056, 7.024], [2.646, 4.918, 12.189], [8.158, 12.372, 2.114], [4.563, 0.789, 10.32], [0.969, 11.432, 3.154], [9.016, 3.078, 4.625], [9.162, 4.538, 2.782], [8.458, 9.653, 10.371], [2.966, 3.701, 1.783], [11.762, 11.094, 0.565], [2.896, 10.27, 5.188], [9.297, 0.008, 7.627], [6.492, 8.565, 11.066], [3.762, 8.102, 5.811], [10.113, 6.963, 7.892], [6.464, 5.414, 12.002], [12.205, 10.577, 5.594], [1.206, 3.66, 10.684], [3.793, 10.894, 2.328], [3.454, 2.134, 5.714], [4.255, 6.184, 4.392], [9.434, 4.867, 6.461], [6.411, 8.319, 1.105], [10.722, 3.726, 8.158], [6.87, 4.845, 1.963], [4.218, 9.318, 11.19], [5.224, 2.954, 2.077], [8.684, 8.517, 6.94], [10.559, 5.932, 4.589], [6.158, 6.828, 3.012], [5.28, 1.573, 4.1], [4.296, 5.853, 10.892], [3.593, 3.772, 7.577], [2.691, 2.189, 9.464], [2.187, 7.56, 7.668], [12.12, 8.253, 7.463], [4.012, 8.811, 1.11], [1.48, 1.867, 1.512], [3.87, 0.101, 6.882], [2.294, 5.551, 3.19], [0.896, 7.502, 11.702], [9.786, 3.227, 0.876], [5.682, 1.821, 12.325], [7.11, 5.621, 6.993], [0.676, 5.067, 4.948], [5.781, 10.308, 6.003], [2.739, 7.774, 10.061], [9.532, 7.428, 10.091], [6.847, 7.662, 5.849], [11.017, 12.149, 9.216], [8.027, 1.653, 0.35], [0.073, 9.634, 11.223], [5.387, 4.476, 5.868], [10.985, 0.196, 6.102]]}}, "structure_relaxed_by_dft": {"cubic_cell_side_angstrom": 12.373, "positions_angstrom": {"N": [[11.658, 9.002, 5.922], [9.475, 9.5, 3.982], [7.685, 9.34, 1.803], [1.474, 10.737, 6.136], [12.019, 10.606, 3.842], [9.594, 12.245, 3.165], [5.447, 8.615, 6.177], [8.739, 1.216, 11.126], [6.453, 10.965, 7.513], [0.88, 11.28, 1.418], [7.209, 7.733, 4.112], [4.266, 11.12, 5.818], [12.116, 2.962, 11.345], [10.503, 10.289, 1.464], [11.172, 0.239, 12.357], [9.828, 3.426, 9.681], [2.528, 10.804, 3.598], [6.674, 10.509, 4.425], [9.015, 10.781, 11.609], [6.647, 5.729, 8.684]], "Si": [[1.72, 5.367, 7.175], [11.473, 6.197, 10.73], [0.403, 1.336, 3.543], [0.189, 4.98, 8.947], [6.884, 2.628, 5.47], [10.191, 8.393, 5.155], [5.82, 0.149, 8.174], [9.878, 12.295, 11.185], [5.274, 4.618, 9.13], [3.229, 11.551, 11.103], [7.323, 6.564, 10.118], [6.43, 3.399, 10.782], [1.887, 11.465, 7.7], [7.763, 9.313, 3.601], [6.005, 11.769, 3.315], [0.748, 0.82, 8.765], [8.81, 10.478, 0.953], [7.58, 1.674, 7.728], [10.384, 1.147, 4.059], [11.287, 9.748, 9.134], [10.437, 10.672, 3.15], [1.097, 2.705, 5.282], [2.304, 6.939, 1.166], [10.673, 3.968, 11.157], [8.39, 2.45, 9.89], [1.885, 10.291, 9.749], [11.786, 1.883, 0.326], [2.368, 12.112, 0.846], [8.086, 10.486, 8.066], [12.068, 1.993, 7.062], [2.652, 4.889, 12.211], [8.161, 0.007, 2.105], [4.599, 0.867, 10.321], [0.968, 11.449, 3.145], [9.048, 3.045, 4.635], [9.183, 4.52, 2.808], [8.431, 9.688, 10.364], [2.989, 3.679, 1.797], [11.788, 11.055, 0.526], [2.884, 10.256, 5.19], [9.291, 0.041, 7.608], [6.444, 8.605, 11.057], [3.782, 8.107, 5.843], [10.123, 6.957, 7.904], [6.465, 5.384, 11.976], [12.194, 10.593, 5.587], [1.217, 3.675, 10.683], [3.793, 10.901, 2.336], [3.426, 2.103, 5.714], [4.269, 6.204, 4.392], [9.45, 4.822, 6.484], [6.362, 8.348, 1.111], [10.735, 3.702, 8.17], [6.871, 4.848, 1.963], [4.136, 9.354, 11.188], [5.239, 2.927, 2.071], [8.711, 8.55, 6.951], [10.549, 5.934, 4.625], [6.153, 6.839, 2.998], [5.269, 1.559, 4.112], [4.279, 5.795, 10.887], [3.62, 3.803, 7.524], [2.667, 2.202, 9.43], [2.176, 7.597, 7.712], [12.114, 8.308, 7.481], [3.957, 8.815, 1.111], [1.494, 1.86, 1.538], [3.848, 0.09, 6.905], [2.315, 5.518, 3.201], [0.884, 7.478, 11.683], [9.797, 3.228, 0.897], [5.737, 1.813, 12.34], [7.169, 5.642, 6.994], [0.679, 5.061, 4.958], [5.79, 10.317, 6.001], [2.781, 7.629, 10.126], [9.524, 7.458, 10.115], [6.89, 7.672, 5.858], [10.983, 12.075, 9.198], [8.069, 1.642, 0.368], [0.077, 9.613, 11.128], [5.449, 4.546, 5.871], [10.968, 0.189, 6.075]]}}, "run_times": ["melt and quenches on learned NEPs in LAMMPS, and an anneal on PET-MAD-S 1.6, 6 runs (97 to 104 atoms): 3,228 to 4,274 s each on 4 vCPUs (AMD EPYC).", "r²SCAN+rVV10 relaxation in VASP, 6 runs (97 to 104 atoms): 393 to 1,210 s each on 16 vCPUs (AMD EPYC, Intel Xeon).", "r²SCAN response to a field in VASP, with no result: 106 s on 16 vCPUs (AMD EPYC).", "r²SCAN+rVV10 elastic constants in VASP, 6 runs (97 to 104 atoms): 672 to 1,580 s each on 16 vCPUs (AMD EPYC, Intel Xeon).", "HSE06 levels in VASP, 4 runs (97 to 104 atoms): 89 to 180 s each on 16 vCPUs (AMD EPYC, Intel Xeon).", "r²SCAN optical spectrum in VASP, 4 runs (97 to 104 atoms): 342 to 974 s each on 16 vCPUs (AMD EPYC, Intel Xeon).", "r²SCAN response to a field in VASP, 3 runs (97 to 103 atoms): 2,197 to 2,876 s each on 16 vCPUs (AMD EPYC).", "r²SCAN+rVV10 force constants in VASP, 3 runs (97 to 103 atoms): 907 to 1,618 s each on 16 vCPUs (AMD EPYC, Intel Xeon)."]}